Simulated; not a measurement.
{"formula": "BPSe4", "space_group": "P222", "property": "lattice thermal conductivity", "of": {"temperature_K": 300}, "method": {"name": "the phonons' Boltzmann equation by relaxation times, with three-phonon and isotope scattering, and wave-like tunnelling between branches, on forces from r²SCAN+rVV10", "program": "The DFT code and phono3py 4.13, with our own scripts for the force constants", "known_error": "In our tests near 300 K, some in PBEsol, crystals that were too anharmonic for this method or had imaginary modes came out at 0.3 to 4 times the measured value."}, "notes": ["The crystal is taken as perfectly ordered, and any mixing of its elements on one kind of site, as in a solid solution, would usually lower the conductivity, and greatly if their masses differ widely.", "An element's sites are numbered in the order in which the structure lists them.", "Wavevectors q are in the reciprocal axes of the conventional cell.", "The remaining notes are on the crystal's structure and ground state.", "The gap in r²SCAN+rVV10 is typically 20 to 30% too narrow, by our tests."], "caution": "Some of these results are doubtful; see the notes after them.", "values": {"conductivity_W_per_m_K": null}, "structure": {"cell": {"a": 5.69, "b": 5.697, "c": 8.928}, "sites": [["B", "1a", 0, 0, 0], ["B", "1f", 0.5, 0, 0.5], ["P", "1b", 0.5, 0, 0], ["P", "1h", 0.5, 0.5, 0.5], ["Se", "4u", 0.2293, 0.208, 0.8786], ["Se", "4u", 0.2939, 0.2319, 0.3766]], "relaxed_in": "r²SCAN+rVV10", "starting_structure": "a calculated one from the Open Quantum Materials Database"}, "ground_state": {"method": "r²SCAN+rVV10", "program": "dft", "energy_above_hull_meV_per_atom": 57, "magnetic_order": "none"}, "notes_on_the_results": {"notes": ["The conductivity isn't settled, since the fitted force constants give imaginary phonons, among them one of 3i cm⁻¹ at q = (0, 2/11, 0) (in the Brillouin zone of P222), moving the atoms mostly along a, with 89% of its kinetic energy on Se (48% on Se1 and 41% on Se2), which may be the fit's error or a real instability.", "With the imaginary modes simply left out, phono3py gives 2.4 W/(m K) at 300 K, as a mean over directions, with principal values from 0.67 to 3.4. That is by relaxation times and tunnelling, and without four-phonon scattering. It may be far off, and counts as no value. In our test in DFT, five real crystals with modes of up to 110i cm⁻¹ came out at 0.3 to 1.9 times their measured conductivities.", "Its harmonic spectrum, by frozen waves, leaves it unsettled whether any mode is imaginary. The lowest came out at 3i cm⁻¹ at q = (0, 1/2, 0)."]}, "run_times": {"this_property": ["Drawing of randomly displaced supercells: 2 s on 4 vCPUs (AMD EPYC).", "r²SCAN+rVV10 single point, 122 runs: from 8 s (36 atoms, 2×2×2 k-mesh) to 57 s (60 atoms, 12 k-points) on 16 vCPUs (Intel Xeon), summing to 38 min.", "r²SCAN DFPT permittivity and Born charges with their ground state (12 atoms, 75 k-points, further k-points of its own for the field's response): 56 s on 16 vCPUs (Intel Xeon).", "phono3py, harmonic phonons, after a fit of force constants to given forces (12 atoms, 847 q-points): 68 s on 16 vCPUs (AMD EPYC).", "phono3py, phonon Boltzmann transport by relaxation times with three-phonon scattering, after a fit of force constants to given forces (12 atoms, 847 q-points): 3.3 min on 16 vCPUs (AMD EPYC).", "Together these used 12 vCPU-hours."]}}